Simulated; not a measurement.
{"formula": "WB2", "space_group": "P6_3/mmc", "property": "thermal expansion", "method": {"name": "the quasi-harmonic approximation to first order (Grüneisen's relation), by finite displacements in r²SCAN", "program": "The DFT code for the forces and stresses, with our own scripts for the phonons and their sums", "known_error": "In our test of r²SCAN on 24 metals, mostly elements, the mean coefficient near 300 K was typically 10% from the measured one, and nine in ten were within 27%, while along an axis r²SCAN and PBEsol differed by up to 7 × 10⁻⁶/K in seven metals, and by 17 in a layered one."}, "notes": ["The phonons are frozen waves at 2 special wavevectors, in supercells of up to 48 atoms, with the crystal pulled and pushed by up to 0.8%.", "The modes and the stiffness are kept as at 0 K, so above 300 K a real crystal's coefficient usually rises further than these do.", "The full quasi-harmonic approximation, which lets the crystal soften as it swells and here, as a simplification, takes each frequency as a straight line in the strain, is no surer than the first order.", "The listed modes are at the volume of 0 K, and their Grüneisen parameters are for pressure from all sides. A single mode's is less sure than a group's, above all at a low frequency.", "In a metal the axes are much less sure than their mean.", "Left out are defects, melting and other changes of phase, and any anharmonicity beyond the modes' shift with strain.", "A mean coefficient is over the directions, and at one temperature unless a range is named. The bulk moduli are Reuss's bound. Those at 0 and 300 K are the static lattice's at those temperatures' volumes, so they have only the softening that comes from swelling. The modes are grouped by frequency, and their Grüneisen parameters are weighted by heat capacity. Those, the thermal pressures and any compliances are at the volume of 0 K with zero-point motion, and the mean coefficient is the thermal pressure over three times the modulus there.", "Wavevectors q are in the reciprocal axes of the conventional cell.", "The values leave out spin–orbit coupling.", "The remaining notes are on the crystal's structure and ground state.", "A real form can lie above another if it is made at high pressure or temperature. DFT can also misrank two forms, as r²SCAN puts rutile above anatase, and hcp Co above bcc."], "structure": {"cell": {"a": 3.01, "c": 13.971}, "sites": [["W", "4f", "1/3", "2/3", 0.6354], ["B", "2b", 0, 0, 0.25], ["B", "2c", "1/3", "2/3", 0.25], ["B", "4f", "1/3", "2/3", 0.0232]], "relaxed_in": "r²SCAN", "starting_structure": "a measured one from the Crystallography Open Database"}, "values": {"mean_linear_expansion_at_300_K_1e-6_per_K": 4.8, "expansion_by_axis_at_300_K_1e-6_per_K": {"a": 3.9, "b": 3.9, "c": 6.6}, "thermal_pressure_by_axis_at_300_K_MPa_per_K": {"a": 4.2, "b": 4.2, "c": 6.1}, "compliances_at_0_K_per_TPa": {"S11 + S12": 1.56, "S13": -0.43, "S33": 1.67}, "mean_linear_expansion_by_temperature_1e-6_per_K": {"100 K": 1.8, "200 K": 3.5, "300 K": 4.8, "400 K": 5.6, "500 K": 6.1, "700 K": 6.6, "1000 K": 7.0, "1300 K": 7.1}, "mean_linear_expansion_from_300_to_1000_K_1e-6_per_K": 6.3, "fully_quasi_harmonic_expansion_at_300_K_1e-6_per_K": 4.9, "mean_gruneisen_parameter_at_300_K": 1.59, "mean_frequency_by_third_of_the_modes_cm-1": {"lowest": 162, "middle": 525, "highest": 743}, "gruneisen_parameter_by_third_of_the_modes": {"lowest": 1.8, "middle": 1.3, "highest": 1.6}, "part_of_mean_expansion_by_third_of_the_modes_1e-6_per_K": {"lowest": 2.6, "middle": 1.2, "highest": 0.9}, "thermal_pressure_at_300_K_MPa_per_K": 4.7, "zero_point_swelling_percent_of_volume": 0.71, "volume_at_300_K_Å3_per_atom": 9.22, "density_at_300_K_g_per_cm3": 12.34, "static_bulk_modulus_GPa": 334, "bulk_modulus_at_0_K_GPa": 326, "bulk_modulus_at_300_K_GPa": 324, "heat_capacity_at_constant_pressure_at_300_K_J_per_K_mol_atoms": 16.4, "specific_heat_at_300_K_J_per_g_K": 0.24, "electrons_part_of_heat_capacity_J_per_K_mol_atoms": 0.2, "calculated_wavevectors": [{"at": "q = (1/4, 0, 0)", "percent_of_zone": 50.0, "modes_as_cm-1_and_gruneisen_parameter": [[116, 1.8], [117, 1.4], [132, 1.7], [139, 1.6], [139, 1.5], [148, 1.4], [155, 1.7], [162, 1.8], [162, 1.9], [184, 1.74], [188, 1.75], [203, 1.56], [422, 1.19], [426, 1.13], [471, 1.53], [487, 1.36], [490, 1.29], [494, 1.23], [500, 1.68], [517, 1.32], [534, 1.63], [544, 1.46], [569, 1.54], [596, 1.39], [628, 1.41], [630, 1.39], [637, 1.74], [641, 1.72], [663, 1.6], [680, 1.56], [698, 1.47], [704, 1.48], [885, 1.7], [888, 1.69], [891, 1.56], [896, 1.55]]}, {"at": "q = (1/4, 1/4, 0)", "percent_of_zone": 50.0, "modes_as_cm-1_and_gruneisen_parameter": [[142, 2.4], [147, 2.0], [156, 2.2], [164, 1.8], [167, 1.6], [171, 1.99], [172, 1.74], [173, 1.96], [174, 1.91], [189, 1.76], [191, 1.74], [202, 1.53], [491, 1.37], [504, 1.59], [507, 0.94], [519, 1.23], [534, 1.48], [536, 1.5], [552, 1.17], [557, 1.09], [560, 1.23], [565, 1.1], [612, 1.28], [615, 1.27], [669, 1.72], [672, 1.73], [676, 1.61], [682, 1.57], [686, 1.53], [689, 1.53], [711, 1.4], [714, 1.41], [834, 1.5], [835, 1.5], [911, 1.7], [913, 1.69]]}]}, "measured": ["The measured linear thermal expansion is 4.2 × 10⁻⁶/K, along c, at 300 K, by x-ray diffraction, on a powder (Lonnberg, Journal of the Less-Common Metals, 1988).", "The measured linear thermal expansion is 3.6 × 10⁻⁶/K, in the basal plane, at 300 K, by x-ray diffraction, on a powder (Lonnberg, Journal of the Less-Common Metals, 1988).", "Measured: bulk modulus 349 GPa (powder, ultrasonic).", "Measured on WB2 (hexagonal): density 12.75 g/cm³.", "Measured: volume 8.91 Å³/atom (diffraction)."], "ground_state": {"method": "r²SCAN", "program": "dft", "energy_above_hull_meV_per_atom": 34, "magnetic_order": "none"}, "notes_on_the_results": {"notes": ["As a check, a set that samples the zone more coarsely (one special wavevector, in a supercell of 24 atoms) gives a mean coefficient of 5.0 × 10⁻⁶/K and a mean Grüneisen parameter of 1.70, both at 300 K. Along an axis the two sets' coefficients differ by up to 1.2 × 10⁻⁶/K. Both sets were chosen by the learned potentials PET-OMAD and PET-MAD, which give 5.5 and 6.0 × 10⁻⁶/K for the mean coefficient at 300 K, on structures that the potentials relaxed and DFT didn't.", "In the coarser set of wavevectors, the Grüneisen parameters of the groups of modes differ by up to 0.25, and their mean frequencies by up to 3%.", "No mode at these wavevectors has a negative Grüneisen parameter.", "In DFT the crystal has no imaginary mode at the wavevectors that were calculated for these numbers, near the volume that zero-point motion gives it. The electrons are smeared by 0.25 eV, which can hide an instability that comes from states near the Fermi level. The crystal is stable throughout the zone in the learned potentials PET-OMAD, PET-MAD and PET-OMat, on structures that the potentials relaxed and DFT didn't.", "A separate calculation of its harmonic spectrum, by frozen waves, found no imaginary mode at its own wavevectors.", "The remaining notes are on the crystal's structure and ground state.", "The crystal lies 34 meV per atom above another structure of this formula, one from our own calculations in space group P6_3/mmc too but with its atoms arranged differently."]}, "run_times": {"this_property": ["The learned potential PET-OMAD, relaxation, and quasi-harmonic phonons in supercells (12-atom unit cell): 5.2 min on 4 vCPUs (AMD EPYC).", "The learned potential PET-MAD, relaxation, and quasi-harmonic phonons in supercells (12-atom unit cell): 7.3 min on 4 vCPUs (AMD EPYC).", "The learned potential PET-OMat, relaxation, and quasi-harmonic phonons in supercells (12-atom unit cell): 5.2 min on 4 vCPUs (AMD EPYC).", "r²SCAN single point, 14 runs (12 atoms, 784 k-points): 10 to 15 s each on 4 vCPUs (AMD EPYC), summing to 3.1 min.", "r²SCAN single point, 24 runs (24 atoms, 140 k-points): 10 to 29 s each on 16 vCPUs, summing to 6.8 min.", "r²SCAN single point, 44 runs (48 atoms, 72 k-points): 2.9 to 9.0 min each on 4 vCPUs (Intel Xeon), summing to 4.6 h.", "Together these used 22 vCPU-hours."]}}